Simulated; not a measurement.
{"formula": "Y3MgRuIr2Zn2", "space_group": "Amm2", "property": "Mössbauer parameters", "of": {"nucleus": "193Ir"}, "method": {"name": "r²SCAN", "program": "dft", "known_error": "These runs use the DFT code's usual PAW data, as the ground state did."}, "notes": ["The hyperfine field rests on the calculated magnetic order, leaves out its orbital and dipolar parts, which can be as large, and isn't given as a value. It has hardly been tested at this nucleus, and may be several times off.", "Spin–orbit coupling is left out, which can move the gradients at and beside Ir. In our tests it moved some heavy elements' by next to nothing, and Bi's in Bi₂Se₃ by over half.", "The gradients are those of the magnetic state, whose order, uneven filling of the orbitals or slight distortion can give a site a gradient or an asymmetry that the structure's symmetry forbids."], "caution": "The crystal's structure or ground state is in some doubt; see the notes after the results.", "values": {"sites": {"Ir": {"isomer_shift_mm_per_s": 2.19, "quadrupole_splitting_mm_per_s": 2.7, "Vzz_1e21_V_per_m2": 16.8, "asymmetry": 0.51, "Vzz_axis": "along a", "contact_hyperfine_field_T": null}}}, "structure": {"cell": {"a": 3.899, "b": 12.443, "c": 7.163}, "sites": [["Y", "2a", 0, 0, 0], ["Y", "4d", 0, 0.2087, 0.3997], ["Mg", "2b", 0.5, 0, 0.3594], ["Ru", "2a", 0, 0, 0.617], ["Ir", "4e", 0.5, 0.1673, 0.1042], ["Zn", "4e", 0.5, 0.1247, 0.7229]], "relaxed_in": "r²SCAN", "starting_structure": "a calculated one from the Open Quantum Materials Database"}, "ground_state": {"method": "r²SCAN", "program": "dft", "energy_above_hull_meV_per_atom": 37, "magnetic_order": "antiferromagnetic", "kind_of_order_is_decided_in_this_method": false}, "notes_on_the_results": {"notes": ["The parameters are for atoms at rest. Velocities are for the γ ray of 73 keV. The splitting has the sign of eQVzz, for the ground level's tabulated quadrupole moment Q of +751 mb (Stone, IAEA, INDC(NDS)-0833, 2021).", "At Ir the calculation gives a contact hyperfine field of size 0.5 to 1.7 T.", "By Löwdin's projections in the DFT code, Ir's d orbitals hold 8.38 electrons, and dxy + dx²−y² − (dxz + dyz)/2 − dz² is +0.02, with z along the axis of Vzz. These counts move charge from anions to cations, so they compare only between sites with like neighbours, and to about 0.03 electron. A positive imbalance makes Vzz more positive, but uneven p orbitals, which aren't counted, often outweigh it.", "The isomer shift is against Ir metal, from the density at the nucleus by a straight line that is fitted to the measured shifts of 7 sites. So few sites make the known error itself unsure, and five of them are complex ions, which we calculated in salts of our own choice.", "The remaining notes are on the crystal's structure and ground state.", "The magnetic order is undecided, since the lowest states are too close to rank with confidence. DFT often gives a metal weak moments that the real one lacks, so this one's may not be real."]}, "run_times": {"this_property": ["r²SCAN single point with electric field gradients (18 atoms, 546 k-points, spin-polarised): 2.3 min on 16 vCPUs (Intel Xeon).", "r²SCAN single point with electric field gradients on a coarser k-mesh as a check (18 atoms, 270 k-points, spin-polarised): 3.0 min on 16 vCPUs (Intel Xeon).", "r²SCAN single point (18 atoms, 264 k-points, spin-polarised): 2.3 min on 16 vCPUs (AMD EPYC).", "Together these used 2.0 vCPU-hours."]}}